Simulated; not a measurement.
{"fragment": "cyclo[CH(SiH)CHCHCHCH]", "formula": "SiC5H6", "face": "tetragonal MoSi₂(112)", "about": "Part of a network of reactions for the thermal atomic layer deposition of MoSi2 on itself. The slab was cut from the crystal at rev-vdW-DF2's lattice (a = 3.215, c = 7.867 Å), and is 8.3 Å thick, with its lowest 57% of atoms held and Si outermost. In rev-vdW-DF2 it had the lowest surface energy of 19 endings of 9 low-index faces that aren't polar, each in its smallest cell, at chemical potentials midway between those of the film's equilibria with its two neighbouring solids. In rev-vdW-DF2's tests of this slab with Cl, CO and an adatom, a finer k-mesh than the energies' moved an energy of adsorption by up to 0.02 eV (1.8%), a wider cell (where the site was the same) by 0.03 eV (2.3%), and more held layers by 0.09 eV (7.4%), where the percentages are of those energies' mean size. Its outer atoms shift off their symmetric places, in patterns that lie within 0.02 eV a cell of one another. The film is taken to be this form of the crystal, though it may grow in another, or be amorphous.", "method": "Plane-wave PAW DFT. rev-vdW-DF2 made the structures and vibrations, from starts that learned potentials proposed, and r²SCAN+rVV10, optB88-vdW and RPBE are single points on those structures. optB88-vdW is close kin to rev-vdW-DF2, so their agreement shows little, and RPBE has no dispersion, so it binds large fragments too weakly. A star marks what is adsorbed. Each fragment is alone in its cell on a clean face, where a film that grows is crowded and rough. Energies are electronic, with no zero-point energy unless they say so. The slab is Mo24Si60, with its lowest 48 atoms held, in a cell of 1.24 nm² by 25 Å, with a dipole correction. Its k-mesh is 2×2 shifted for structures and 3×3 for energies, which are extrapolated from a Gaussian smearing of 0.2 eV. Each energy had a search for lower electronic states. rev-vdW-DF2's also tested for a magnet, and the other methods have spin only where it found one. Free molecules and solids were relaxed in rev-vdW-DF2 too, in cells and meshes of their own, and each method has one cutoff for them and the slab. Atoms count as bonded within 1.22 times the sum of their covalent radii plus 0.1 Å, and hollows of different stacking aren't told apart. Wavenumbers are with the slab held still, so by the reduced mass the stretch of a bond to one of its atoms is too low, by up to about half where that atom is much the lighter.", "search": "The learned potential PET-MAD relaxed 112 starts, which were made by docking it at random sites. It then tried 96 changes to the lowest. Another learned potential relaxed 144 more starts. DFT relaxed 5 of the proposed structures.", "known_errors": ["Against 9 binding energies of H, O and small molecules on Ru, Rh and Ir, derived from measurements, the mean absolute error was 0.33 eV (29% of the mean size) in rev-vdW-DF2, 0.49 (43%) in r²SCAN+rVV10, 0.33 (29%) in optB88-vdW and 0.29 (25%) in RPBE. In rev-vdW-DF2, all of them were too strong. RPBE's error is mostly that of NH₃ and two alkanes, which it binds too weakly or not at all. In rev-vdW-DF2, 7 differences between them of over 0.2 eV (0.61 on average) were 25% off, and 100% had the right sign. So rev-vdW-DF2 missed our pass mark (0.2 eV and 25%, with differences under 50% off and 85% right in sign). Trends between faces are barely tested. No measured case had a halogen, a precursor or a large ligand, or was on Mo or a compound.", "A random 75 early fragments were searched again, about three times as hard and from another seed. In rev-vdW-DF2 that found a state over 0.1 eV lower (3% of a mean formation energy) in 6 of them, by at most 0.8 eV. The larger ones among them had had about 50 to 65 starts on PET-MAD, where later ones have 112."], "first_starts_that_became_something_else_on_PET-MAD": {"[CH]1[CH][CH]2[SiH][CH]2[CH]1*": 15, "(Cp)* + SiH*": 2, "cyclo[CCHCHCHCH]* + SiH* + H*": 1, "[CH]1[CH][CH]2[CH]3[CH]1[SiH]23*": 1, "others": 1}, "formation_energy_eV": {"reaction": "SiH4(g) + 5 CH4(g) → cyclo[CH(SiH)CHCHCHCH]* + 9 H2(g)", "rev-vdW-DF2": 4.41, "r²SCAN+rVV10": 5.16, "optB88-vdW": 4.48, "RPBE": 6.36, "range": "1.95 eV, 38% of their mean size (0.75 eV without RPBE)", "signs": "agree"}, "in_rev-vdW-DF2": {"bonded": "Si to 1 Mo and 3 Si; C to 1 Si (×4)", "bonds_to_the_slab_Å": {"Si1–Si(s)": [2.35, 2.88, 2.93], "Si1–Mo(s)": [2.6], "C5–Si(s)": [1.95], "C7–Si(s)": [1.98], "C9–Si(s)": [2.0], "C11–Si(s)": [1.96]}, "own_bonds_Å": {"Si1–H2": 1.51, "Si1–C3": 1.95, "C3–C5": 1.55, "C5–C7": 1.55, "C7–C9": 1.53, "C3–C11": 1.55, "C9–C11": 1.56}, "bader_charge_e": -2.19, "bader_charges_e": {"Si1": 1.23, "C3": -0.59, "C5": -0.59, "C7": -0.55, "C9": -0.53, "C11": -0.57}, "work_function_eV": {"clean": 4.58, "with_it": 4.26}, "d_band_centre_of_the_bonded_atoms_when_clean_eV": -0.28, "largest_move_of_a_slab_atom_Å": 0.77, "poses_and_their_eV_above_it_on_the_structures_mesh": [["Si to 1 Mo and 4 Si; C to 1 Si (×4)", -0.02], ["Si to 1 Mo and 3 Si; C to 1 Si (×4)", 0.0], ["Si to 1 Mo and 2 Si; C to 1 Si (×2)", 0.03], ["Si to 1 Mo and 1 Si; C to 1 Si (×2)", 0.15], ["Si to 1 Mo and 1 Si; C to 1 Si (×2)", 0.17]], "structure_Å": "Si1 0.00 0.00 1.42; H2 -0.88 0.90 2.25; C3 0.10 -1.76 2.25; H4 0.12 -1.67 3.35; C5 -1.13 -2.59 1.80; H6 -1.91 -2.62 2.58; C7 -0.62 -4.00 1.43; H8 -1.14 -4.79 1.99; C9 0.90 -4.05 1.66; H10 1.14 -4.54 2.61; C11 1.34 -2.55 1.73; H12 2.20 -2.44 2.42; Mo(s) -0.14 -0.47 -1.13; Si(s) -0.95 1.96 -0.46; Si(s) 1.91 -1.74 0.05; Si(s) 1.86 0.79 0.23; Si(s) -1.87 -1.90 0.13; Si(s) -1.11 -4.60 -0.39; Si(s) 1.57 -5.13 0.12"}, "notes_on_the_results": {"doubts": ["It moves an atom of the slab by 0.77 Å, so it doesn't simply lie on the face as that was cut."]}, "run_times": ["a search for a fragment's poses with the learned potential PET-MAD (96 atoms): 661 s on 16 vCPUs (AMD EPYC).", "relaxations with a learned potential, and not DFT (96 atoms): 24 s on one shared H100.", "rev-vdW-DF2 relaxation of a slab, 6 runs (84 to 96 atoms): 23 to 146 s each on 16 vCPUs (AMD EPYC).", "rev-vdW-DF2 single point on a slab, with a search for lower electronic states, 4 runs (84 to 96 atoms): 16 to 209 s each on 16 vCPUs (AMD EPYC).", "r²SCAN+rVV10 single point on a slab, with a search for lower electronic states, 2 runs (84 to 96 atoms): 92 to 100 s each on 16 vCPUs (AMD EPYC).", "optB88-vdW single point on a slab, with a search for lower electronic states, 2 runs (84 to 96 atoms): 29 to 38 s each on 16 vCPUs (AMD EPYC).", "RPBE single point on a slab, with a search for lower electronic states, 2 runs (84 to 96 atoms): 41 to 378 s each on 16 vCPUs (AMD EPYC, Intel Xeon).", "rev-vdW-DF2 force constants of an adsorbate by finite differences in the DFT code, 2 runs (96 atoms): 1,451 to 2,268 s each on 16 vCPUs (Intel Xeon)."]}